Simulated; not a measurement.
{"formula": "Cm2PoS2", "space_group": "P-3m1", "property": "magnetocrystalline anisotropy and orbital moments", "method": {"name": "r²SCAN with spin–orbit coupling, in the projected form, self-consistently", "program": "dft", "known_error": "On insulators with first-row d³ or high-spin d⁵ ions in our tests, it missed the measured anisotropy by up to 0.35 meV per magnetic atom. On eight of those in the DFT code, second variation missed by up to 0.13 meV, which was half of that crystal's measured value, and gave the wrong sign for one with a tiny anisotropy. r²SCAN has no unique form for spins that can tilt. On 60 random magnets with small cells, in the DFT code but with older PAW data and coarser k-meshes, the spin–orbit part in its multicollinear form, which we trust less, differed from the projected form's by a median of 21%, and had the other sign for 6."}, "notes": ["In the calculated order, spins are opposed in all of the Cm–Cm pairs at 4.42 Å and in none at 4.59 Å. The real crystal's pattern can be another.", "The anisotropy is for 0 K, and includes the dipolar energy.", "The remaining notes are on the crystal's structure and ground state.", "Rough estimates, from structures that learned potentials relaxed, put some other structures of this formula higher, and DFT didn't calculate them.", "Nearly all the compounds of Cm and Po from which the hull is built are copies of like elements' compounds, so a missing competing phase is likelier than usual.", "Without spin–orbit coupling, the gap in r²SCAN+rVV10 of a compound of Pb, Bi or Po can be far wider than the real one, as it is in PbTe and Bi₂Te₃.", "With spin–orbit coupling a gap in r²SCAN+rVV10 is usually too narrow, so it needn't be nearer the real one than the gap without.", "r²SCAN+rVV10 can choose the wrong magnetic order, or give one to a crystal that really has none."], "values": {"anisotropy_constant_MJ_per_m3": 0.65, "anisotropy_energy_meV_per_magnetic_atom": 0.29, "easy_axis": "c", "direction_is_clear_of_the_known_error": false}, "structure": {"cell": {"a": 4.587, "c": 7.781}, "sites": [["Cm", "2d", "1/3", "2/3", 0.2727], ["Po", "1a", 0, 0, 0], ["S", "2d", "1/3", "2/3", 0.634]], "relaxed_in": "r²SCAN+rVV10", "starting_structure": "a guess, made by putting other elements into another crystal's structure, with its cell estimated from like compounds, by learned potentials and a fit to DFT's volumes"}, "ground_state": {"method": "r²SCAN+rVV10", "program": "dft", "energy_above_hull_meV_per_atom": 0, "magnetic_order": "antiferromagnetic"}, "notes_on_the_results": {"notes": ["The anisotropy is from self-consistent runs with spin–orbit coupling, which is too strong in a 5f shell for second variation. In r²SCAN, without the coupling, the spin moments within atomic spheres are Cm ±6.68 μB. Without spin–orbit coupling, and on a rough k-mesh, the gap is about 1.9 eV. With the coupling, the narrowest in the self-consistent runs is 1.22 eV.", "The easy axis comes out as c. Spins at right angles to it, along a, cost 0.287 meV per magnetic atom more, so K = 0.65 MJ/m³, to within about 0.10 from the k-points. K is less than semilocal functionals can miss by for half-filled f shells, so which direction is easier isn't settled.", "The half-filled 5f shell's orbital moment isn't found here, so no magnetisation, anisotropy field or hardness is given. None of our tests had such a shell.", "The dipolar part is summed over the spin density of the run without spin–orbit coupling. It leaves out each atom's field on itself, taking an atom to be all the points that lie nearest to it.", "In its projected form, r²SCAN sees the spin density only along the direction that is being tested, so a tilt of the spins away from that direction has no exchange field.", "The finest k-mesh has 243 points, with a smearing of 0.05 eV. The directions are compared by their free energies at that smearing. The PAW data and the cutoff, of 528 eV, are the defaults of the DFT code."]}, "run_times": {"this_property": ["r²SCAN single point (5 atoms, 75 k-points, spin-polarised): 15 s on 8 vCPUs (Intel Xeon).", "NumPy and SciPy, dipolar sum over the spin density: 4 s on 8 vCPUs (Intel Xeon).", "r²SCAN single point with force-theorem magnetic anisotropy, continued from the converged state (5 atoms, 75 k-points, spin-polarised): 49 s on 8 vCPUs (Intel Xeon).", "r²SCAN+SOC single point, 4 runs (5 atoms, non-collinear): from 21 s (75 k-points) to 1.8 min (243 k-points) on 8 vCPUs (Intel Xeon), summing to 3.5 min.", "Together these used 37 vCPU-minutes."]}}